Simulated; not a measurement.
{"series": "A molecule breaks one of a surface atom's bonds (the etchant: H₂O; the proton's relay: none; the atom's end groups: Br; the atom's bonds to the solid: 3; the kind of bond: one to the solid)", "what_changes": "the surface and its site", "about": "These values are gathered from the members' own records, and the series may have further members that aren't given here. A pair of members is compared in the methods that have both. The methods disagree on it if two put it in opposite orders, each by more than any stated margin, and it's otherwise too close to tell if one is within that margin. Signs are counted likewise. A percentage is null where the mean size is within the margin. Agreement between methods doesn't show that they're right.", "quantities": [{"quantity": "the barrier from the lowest earlier minimum on the surface to the saddle, in eV", "methods_and_checks": [{"for": ["Ge(111), with one Br on each top Ge atom; site 1; (*Ge)₃GeBr; bond to *Ge (a back bond)"], "about": "Plane-wave PAW DFT on slabs in the DFT code, with no zero-point terms. A learned potential proposed the structures, r²SCAN+rVV10 converged them, and any other method is a single point on those. Where 17 saddles from the same search were set against experiments, mostly for small molecules on silicon and metals, r²SCAN+rVV10's energy from the gas was off by 0.38 eV on average (70% of their mean size), and too low in 16. Against seven measured activation energies of eliminations from silanes, halodisilanes and germanes in the gas, r²SCAN+rVV10 with zero-point terms was off by 0.18 eV on average (8%), and missed our mark on the changes between like reactions (0.28 eV off, or about 100% of their mean size). On those molecules ωB97M-V (7%) and CCSD(T) (5%) met our marks. The highest step of one atom's removal didn't predict the measured activation energies of eight whole etches of Si and SiO₂, and missed our mark. Three of those, all by halogens or their atoms, had a stage for which no path to a stable product was found, and the other five were off by 0.8 eV on average (about 80%). RPBE has no dispersion term, so can put a state that dispersion binds, as it does a large adsorbed molecule, far too high. The methods' agreement is therefore also counted without it. A value “on a cluster” is a hybrid's on the slab, corrected to the named method on a cluster that is cut from it, and so isn't independent of that hybrid's."}, {"for": ["Ge(111), with one H on each top Ge atom; site 1; (*Ge)₃GeBr; bond to *Ge (a back bond)"], "about": "Plane-wave PAW DFT on slabs in the DFT code, with no zero-point terms. A learned potential proposed the structures, r²SCAN+rVV10 converged them, and any other method is a single point on those. Where 17 saddles from the same search were set against experiments, mostly for small molecules on silicon and metals, r²SCAN+rVV10's energy from the gas was off by 0.38 eV on average (70% of their mean size), and too low in 16. Against seven measured activation energies of eliminations from silanes, halodisilanes and germanes in the gas, r²SCAN+rVV10 with zero-point terms was off by 0.18 eV on average (8%), and missed our mark on the changes between like reactions (0.28 eV off, or about 100% of their mean size). On those molecules ωB97M-V (7%) and CCSD(T) (5%) met our marks. The highest step of one atom's removal didn't predict the measured activation energies of eight whole etches of Si and SiO₂, and missed our mark. Three of those, all by halogens or their atoms, had a stage for which no path to a stable product was found, and the other five were off by 0.8 eV on average (about 80%). RPBE has no dispersion term, so can put a state that dispersion binds, as it does a large adsorbed molecule, far too high. The methods' agreement is therefore also counted without it."}], "members": [{"member": "Ge(111), with one Br on each top Ge atom; site 1; (*Ge)₃GeBr; bond to *Ge (a back bond)", "r²SCAN+rVV10": 2.63, "HSE06-D3(BJ)": 2.86, "rev-vdW-DF2": 2.55, "RPBE": 3.09, "ωB97M-V on a cluster": 2.88}, {"member": "Ge(111), with one H on each top Ge atom; site 1; (*Ge)₃GeBr; bond to *Ge (a back bond)", "r²SCAN+rVV10": 2.25, "HSE06-D3(BJ)": 2.46, "rev-vdW-DF2": 2.22, "RPBE": 2.55, "ωB97M-V": 2.46}], "agreement": {"margin": 0.03, "all methods but RPBE and ωB97M-V on a cluster": {"on_each_member's_sign": {"agree": 2, "disagree": 0}, "on_each_pair's_order": {"agree": 1, "disagree": 0}}, "all methods": {"on_each_member's_sign": {"agree": 2, "disagree": 0}, "on_each_pair's_order": {"agree": 1, "disagree": 0}}, "HSE06-D3(BJ) against r²SCAN+rVV10": {"on_each_member's_sign": {"agree": 2, "disagree": 0}, "on_each_pair's_order": {"agree": 1, "disagree": 0}, "mean_difference": 0.22, "mean_absolute_difference_as_percent_of_the_mean_size": 9.0, "mean_absolute_difference_in_changes_between_members_as_percent_of_their_mean_size": 5.3}, "rev-vdW-DF2 against r²SCAN+rVV10": {"on_each_member's_sign": {"agree": 2, "disagree": 0}, "on_each_pair's_order": {"agree": 1, "disagree": 0}, "mean_difference": -0.055, "mean_absolute_difference_as_percent_of_the_mean_size": 2.3, "mean_absolute_difference_in_changes_between_members_as_percent_of_their_mean_size": 13.2}, "RPBE against r²SCAN+rVV10": {"on_each_member's_sign": {"agree": 2, "disagree": 0}, "on_each_pair's_order": {"agree": 1, "disagree": 0}, "mean_difference": 0.38, "mean_absolute_difference_as_percent_of_the_mean_size": 15.6, "mean_absolute_difference_in_changes_between_members_as_percent_of_their_mean_size": 42.1}}}, {"quantity": "the largest rise on the whole way from the reactants to the products, any desorption included, in eV", "methods_and_checks": [{"for": ["Ge(111), with one Br on each top Ge atom; site 1; (*Ge)₃GeBr; bond to *Ge (a back bond)"], "about": "Plane-wave PAW DFT on slabs in the DFT code, with no zero-point terms. A learned potential proposed the structures, r²SCAN+rVV10 converged them, and any other method is a single point on those. Where 17 saddles from the same search were set against experiments, mostly for small molecules on silicon and metals, r²SCAN+rVV10's energy from the gas was off by 0.38 eV on average (70% of their mean size), and too low in 16. Against seven measured activation energies of eliminations from silanes, halodisilanes and germanes in the gas, r²SCAN+rVV10 with zero-point terms was off by 0.18 eV on average (8%), and missed our mark on the changes between like reactions (0.28 eV off, or about 100% of their mean size). On those molecules ωB97M-V (7%) and CCSD(T) (5%) met our marks. The highest step of one atom's removal didn't predict the measured activation energies of eight whole etches of Si and SiO₂, and missed our mark. Three of those, all by halogens or their atoms, had a stage for which no path to a stable product was found, and the other five were off by 0.8 eV on average (about 80%). RPBE has no dispersion term, so can put a state that dispersion binds, as it does a large adsorbed molecule, far too high. The methods' agreement is therefore also counted without it. A value “on a cluster” is a hybrid's on the slab, corrected to the named method on a cluster that is cut from it, and so isn't independent of that hybrid's."}, {"for": ["Ge(111), with one H on each top Ge atom; site 1; (*Ge)₃GeBr; bond to *Ge (a back bond)"], "about": "Plane-wave PAW DFT on slabs in the DFT code, with no zero-point terms. A learned potential proposed the structures, r²SCAN+rVV10 converged them, and any other method is a single point on those. Where 17 saddles from the same search were set against experiments, mostly for small molecules on silicon and metals, r²SCAN+rVV10's energy from the gas was off by 0.38 eV on average (70% of their mean size), and too low in 16. Against seven measured activation energies of eliminations from silanes, halodisilanes and germanes in the gas, r²SCAN+rVV10 with zero-point terms was off by 0.18 eV on average (8%), and missed our mark on the changes between like reactions (0.28 eV off, or about 100% of their mean size). On those molecules ωB97M-V (7%) and CCSD(T) (5%) met our marks. The highest step of one atom's removal didn't predict the measured activation energies of eight whole etches of Si and SiO₂, and missed our mark. Three of those, all by halogens or their atoms, had a stage for which no path to a stable product was found, and the other five were off by 0.8 eV on average (about 80%). RPBE has no dispersion term, so can put a state that dispersion binds, as it does a large adsorbed molecule, far too high. The methods' agreement is therefore also counted without it."}], "members": [{"member": "Ge(111), with one Br on each top Ge atom; site 1; (*Ge)₃GeBr; bond to *Ge (a back bond)", "r²SCAN+rVV10": 2.63, "HSE06-D3(BJ)": 2.86, "rev-vdW-DF2": 2.55, "RPBE": 3.12, "ωB97M-V on a cluster": 2.88}, {"member": "Ge(111), with one H on each top Ge atom; site 1; (*Ge)₃GeBr; bond to *Ge (a back bond)", "r²SCAN+rVV10": 2.25, "HSE06-D3(BJ)": 2.46, "rev-vdW-DF2": 2.22, "RPBE": 2.55, "ωB97M-V": 2.46}], "agreement": {"margin": 0.03, "all methods but RPBE and ωB97M-V on a cluster": {"on_each_member's_sign": {"agree": 2, "disagree": 0}, "on_each_pair's_order": {"agree": 1, "disagree": 0}}, "all methods": {"on_each_member's_sign": {"agree": 2, "disagree": 0}, "on_each_pair's_order": {"agree": 1, "disagree": 0}}, "HSE06-D3(BJ) against r²SCAN+rVV10": {"on_each_member's_sign": {"agree": 2, "disagree": 0}, "on_each_pair's_order": {"agree": 1, "disagree": 0}, "mean_difference": 0.22, "mean_absolute_difference_as_percent_of_the_mean_size": 9.0, "mean_absolute_difference_in_changes_between_members_as_percent_of_their_mean_size": 5.3}, "rev-vdW-DF2 against r²SCAN+rVV10": {"on_each_member's_sign": {"agree": 2, "disagree": 0}, "on_each_pair's_order": {"agree": 1, "disagree": 0}, "mean_difference": -0.055, "mean_absolute_difference_as_percent_of_the_mean_size": 2.3, "mean_absolute_difference_in_changes_between_members_as_percent_of_their_mean_size": 13.2}, "RPBE against r²SCAN+rVV10": {"on_each_member's_sign": {"agree": 2, "disagree": 0}, "on_each_pair's_order": {"agree": 1, "disagree": 0}, "mean_difference": 0.395, "mean_absolute_difference_as_percent_of_the_mean_size": 16.2, "mean_absolute_difference_in_changes_between_members_as_percent_of_their_mean_size": 50.0}}}, {"quantity": "the saddle's energy from the gas, in eV", "methods_and_checks": [{"for": ["Ge(111), with one Br on each top Ge atom; site 1; (*Ge)₃GeBr; bond to *Ge (a back bond)"], "about": "Plane-wave PAW DFT on slabs in the DFT code, with no zero-point terms. A learned potential proposed the structures, r²SCAN+rVV10 converged them, and any other method is a single point on those. Where 17 saddles from the same search were set against experiments, mostly for small molecules on silicon and metals, r²SCAN+rVV10's energy from the gas was off by 0.38 eV on average (70% of their mean size), and too low in 16. Against seven measured activation energies of eliminations from silanes, halodisilanes and germanes in the gas, r²SCAN+rVV10 with zero-point terms was off by 0.18 eV on average (8%), and missed our mark on the changes between like reactions (0.28 eV off, or about 100% of their mean size). On those molecules ωB97M-V (7%) and CCSD(T) (5%) met our marks. The highest step of one atom's removal didn't predict the measured activation energies of eight whole etches of Si and SiO₂, and missed our mark. Three of those, all by halogens or their atoms, had a stage for which no path to a stable product was found, and the other five were off by 0.8 eV on average (about 80%). RPBE has no dispersion term, so can put a state that dispersion binds, as it does a large adsorbed molecule, far too high. The methods' agreement is therefore also counted without it. A value “on a cluster” is a hybrid's on the slab, corrected to the named method on a cluster that is cut from it, and so isn't independent of that hybrid's."}, {"for": ["Ge(111), with one H on each top Ge atom; site 1; (*Ge)₃GeBr; bond to *Ge (a back bond)"], "about": "Plane-wave PAW DFT on slabs in the DFT code, with no zero-point terms. A learned potential proposed the structures, r²SCAN+rVV10 converged them, and any other method is a single point on those. Where 17 saddles from the same search were set against experiments, mostly for small molecules on silicon and metals, r²SCAN+rVV10's energy from the gas was off by 0.38 eV on average (70% of their mean size), and too low in 16. Against seven measured activation energies of eliminations from silanes, halodisilanes and germanes in the gas, r²SCAN+rVV10 with zero-point terms was off by 0.18 eV on average (8%), and missed our mark on the changes between like reactions (0.28 eV off, or about 100% of their mean size). On those molecules ωB97M-V (7%) and CCSD(T) (5%) met our marks. The highest step of one atom's removal didn't predict the measured activation energies of eight whole etches of Si and SiO₂, and missed our mark. Three of those, all by halogens or their atoms, had a stage for which no path to a stable product was found, and the other five were off by 0.8 eV on average (about 80%). RPBE has no dispersion term, so can put a state that dispersion binds, as it does a large adsorbed molecule, far too high. The methods' agreement is therefore also counted without it."}], "members": [{"member": "Ge(111), with one Br on each top Ge atom; site 1; (*Ge)₃GeBr; bond to *Ge (a back bond)", "r²SCAN+rVV10": 2.46, "HSE06-D3(BJ)": 2.71, "rev-vdW-DF2": 2.43, "RPBE": 3.12, "ωB97M-V on a cluster": 2.75}, {"member": "Ge(111), with one H on each top Ge atom; site 1; (*Ge)₃GeBr; bond to *Ge (a back bond)", "r²SCAN+rVV10": 2.04, "HSE06-D3(BJ)": 2.24, "rev-vdW-DF2": 2.03, "RPBE": 2.53, "ωB97M-V": 2.26}], "agreement": {"margin": 0.03, "all methods but RPBE and ωB97M-V on a cluster": {"on_each_member's_sign": {"agree": 2, "disagree": 0}, "on_each_pair's_order": {"agree": 1, "disagree": 0}}, "all methods": {"on_each_member's_sign": {"agree": 2, "disagree": 0}, "on_each_pair's_order": {"agree": 1, "disagree": 0}}, "HSE06-D3(BJ) against r²SCAN+rVV10": {"on_each_member's_sign": {"agree": 2, "disagree": 0}, "on_each_pair's_order": {"agree": 1, "disagree": 0}, "mean_difference": 0.225, "mean_absolute_difference_as_percent_of_the_mean_size": 10.0, "mean_absolute_difference_in_changes_between_members_as_percent_of_their_mean_size": 11.9}, "rev-vdW-DF2 against r²SCAN+rVV10": {"on_each_member's_sign": {"agree": 2, "disagree": 0}, "on_each_pair's_order": {"agree": 1, "disagree": 0}, "mean_difference": -0.02, "mean_absolute_difference_as_percent_of_the_mean_size": 0.9, "mean_absolute_difference_in_changes_between_members_as_percent_of_their_mean_size": 4.8}, "RPBE against r²SCAN+rVV10": {"on_each_member's_sign": {"agree": 2, "disagree": 0}, "on_each_pair's_order": {"agree": 1, "disagree": 0}, "mean_difference": 0.575, "mean_absolute_difference_as_percent_of_the_mean_size": 25.6, "mean_absolute_difference_in_changes_between_members_as_percent_of_their_mean_size": 40.5}}}, {"quantity": "the adsorption energy, in eV", "methods_and_checks": [{"for": ["Ge(111), with one Br on each top Ge atom; site 1; (*Ge)₃GeBr; bond to *Ge (a back bond)"], "about": "Plane-wave PAW DFT on slabs in the DFT code, with no zero-point terms. A learned potential proposed the structures, r²SCAN+rVV10 converged them, and any other method is a single point on those. Where 17 saddles from the same search were set against experiments, mostly for small molecules on silicon and metals, r²SCAN+rVV10's energy from the gas was off by 0.38 eV on average (70% of their mean size), and too low in 16. Against seven measured activation energies of eliminations from silanes, halodisilanes and germanes in the gas, r²SCAN+rVV10 with zero-point terms was off by 0.18 eV on average (8%), and missed our mark on the changes between like reactions (0.28 eV off, or about 100% of their mean size). On those molecules ωB97M-V (7%) and CCSD(T) (5%) met our marks. The highest step of one atom's removal didn't predict the measured activation energies of eight whole etches of Si and SiO₂, and missed our mark. Three of those, all by halogens or their atoms, had a stage for which no path to a stable product was found, and the other five were off by 0.8 eV on average (about 80%). RPBE has no dispersion term, so can put a state that dispersion binds, as it does a large adsorbed molecule, far too high. The methods' agreement is therefore also counted without it. A value “on a cluster” is a hybrid's on the slab, corrected to the named method on a cluster that is cut from it, and so isn't independent of that hybrid's."}, {"for": ["Ge(111), with one H on each top Ge atom; site 1; (*Ge)₃GeBr; bond to *Ge (a back bond)"], "about": "Plane-wave PAW DFT on slabs in the DFT code, with no zero-point terms. A learned potential proposed the structures, r²SCAN+rVV10 converged them, and any other method is a single point on those. Where 17 saddles from the same search were set against experiments, mostly for small molecules on silicon and metals, r²SCAN+rVV10's energy from the gas was off by 0.38 eV on average (70% of their mean size), and too low in 16. Against seven measured activation energies of eliminations from silanes, halodisilanes and germanes in the gas, r²SCAN+rVV10 with zero-point terms was off by 0.18 eV on average (8%), and missed our mark on the changes between like reactions (0.28 eV off, or about 100% of their mean size). On those molecules ωB97M-V (7%) and CCSD(T) (5%) met our marks. The highest step of one atom's removal didn't predict the measured activation energies of eight whole etches of Si and SiO₂, and missed our mark. Three of those, all by halogens or their atoms, had a stage for which no path to a stable product was found, and the other five were off by 0.8 eV on average (about 80%). RPBE has no dispersion term, so can put a state that dispersion binds, as it does a large adsorbed molecule, far too high. The methods' agreement is therefore also counted without it."}], "members": [{"member": "Ge(111), with one Br on each top Ge atom; site 1; (*Ge)₃GeBr; bond to *Ge (a back bond)", "r²SCAN+rVV10": -0.17, "HSE06-D3(BJ)": -0.14, "rev-vdW-DF2": -0.13, "RPBE": 0.04, "ωB97M-V on a cluster": -0.13}, {"member": "Ge(111), with one H on each top Ge atom; site 1; (*Ge)₃GeBr; bond to *Ge (a back bond)", "r²SCAN+rVV10": -0.21, "HSE06-D3(BJ)": -0.21, "rev-vdW-DF2": -0.2, "RPBE": -0.02, "ωB97M-V": -0.2}], "agreement": {"margin": 0.03, "all methods but RPBE and ωB97M-V on a cluster": {"on_each_member's_sign": {"agree": 2, "disagree": 0}, "on_each_pair's_order": {"agree": 1, "disagree": 0}}, "all methods": {"on_each_member's_sign": {"agree": 0, "disagree": 1, "too_close_to_tell": 1}, "on_each_pair's_order": {"agree": 1, "disagree": 0}}, "HSE06-D3(BJ) against r²SCAN+rVV10": {"on_each_member's_sign": {"agree": 2, "disagree": 0}, "on_each_pair's_order": {"agree": 1, "disagree": 0}, "mean_difference": 0.015, "mean_absolute_difference_as_percent_of_the_mean_size": 7.9, "mean_absolute_difference_in_changes_between_members_as_percent_of_their_mean_size": 75.0}, "rev-vdW-DF2 against r²SCAN+rVV10": {"on_each_member's_sign": {"agree": 2, "disagree": 0}, "on_each_pair's_order": {"agree": 1, "disagree": 0}, "mean_difference": 0.025, "mean_absolute_difference_as_percent_of_the_mean_size": 13.2, "mean_absolute_difference_in_changes_between_members_as_percent_of_their_mean_size": 75.0}, "RPBE against r²SCAN+rVV10": {"on_each_member's_sign": {"agree": 0, "disagree": 1, "too_close_to_tell": 1}, "on_each_pair's_order": {"agree": 1, "disagree": 0}, "mean_difference": 0.2, "mean_absolute_difference_as_percent_of_the_mean_size": 105.3, "mean_absolute_difference_in_changes_between_members_as_percent_of_their_mean_size": 50.0}}}, {"quantity": "the reaction energy, in eV", "methods_and_checks": [{"for": ["Ge(111), with one Br on each top Ge atom; site 1; (*Ge)₃GeBr; bond to *Ge (a back bond)"], "about": "Plane-wave PAW DFT on slabs in the DFT code, with no zero-point terms. A learned potential proposed the structures, r²SCAN+rVV10 converged them, and any other method is a single point on those. Where 17 saddles from the same search were set against experiments, mostly for small molecules on silicon and metals, r²SCAN+rVV10's energy from the gas was off by 0.38 eV on average (70% of their mean size), and too low in 16. Against seven measured activation energies of eliminations from silanes, halodisilanes and germanes in the gas, r²SCAN+rVV10 with zero-point terms was off by 0.18 eV on average (8%), and missed our mark on the changes between like reactions (0.28 eV off, or about 100% of their mean size). On those molecules ωB97M-V (7%) and CCSD(T) (5%) met our marks. The highest step of one atom's removal didn't predict the measured activation energies of eight whole etches of Si and SiO₂, and missed our mark. Three of those, all by halogens or their atoms, had a stage for which no path to a stable product was found, and the other five were off by 0.8 eV on average (about 80%). RPBE has no dispersion term, so can put a state that dispersion binds, as it does a large adsorbed molecule, far too high. The methods' agreement is therefore also counted without it. A value “on a cluster” is a hybrid's on the slab, corrected to the named method on a cluster that is cut from it, and so isn't independent of that hybrid's."}, {"for": ["Ge(111), with one H on each top Ge atom; site 1; (*Ge)₃GeBr; bond to *Ge (a back bond)"], "about": "Plane-wave PAW DFT on slabs in the DFT code, with no zero-point terms. A learned potential proposed the structures, r²SCAN+rVV10 converged them, and any other method is a single point on those. Where 17 saddles from the same search were set against experiments, mostly for small molecules on silicon and metals, r²SCAN+rVV10's energy from the gas was off by 0.38 eV on average (70% of their mean size), and too low in 16. Against seven measured activation energies of eliminations from silanes, halodisilanes and germanes in the gas, r²SCAN+rVV10 with zero-point terms was off by 0.18 eV on average (8%), and missed our mark on the changes between like reactions (0.28 eV off, or about 100% of their mean size). On those molecules ωB97M-V (7%) and CCSD(T) (5%) met our marks. The highest step of one atom's removal didn't predict the measured activation energies of eight whole etches of Si and SiO₂, and missed our mark. Three of those, all by halogens or their atoms, had a stage for which no path to a stable product was found, and the other five were off by 0.8 eV on average (about 80%). RPBE has no dispersion term, so can put a state that dispersion binds, as it does a large adsorbed molecule, far too high. The methods' agreement is therefore also counted without it."}], "members": [{"member": "Ge(111), with one Br on each top Ge atom; site 1; (*Ge)₃GeBr; bond to *Ge (a back bond)", "r²SCAN+rVV10": 1.31, "HSE06-D3(BJ)": 1.5, "rev-vdW-DF2": 1.34, "RPBE": 1.99, "ωB97M-V on a cluster": 1.38}, {"member": "Ge(111), with one H on each top Ge atom; site 1; (*Ge)₃GeBr; bond to *Ge (a back bond)", "r²SCAN+rVV10": 0.84, "HSE06-D3(BJ)": 1.02, "rev-vdW-DF2": 0.9, "RPBE": 1.37, "ωB97M-V": 0.9}], "agreement": {"margin": 0.03, "all methods but RPBE and ωB97M-V on a cluster": {"on_each_member's_sign": {"agree": 2, "disagree": 0}, "on_each_pair's_order": {"agree": 1, "disagree": 0}}, "all methods": {"on_each_member's_sign": {"agree": 2, "disagree": 0}, "on_each_pair's_order": {"agree": 1, "disagree": 0}}, "HSE06-D3(BJ) against r²SCAN+rVV10": {"on_each_member's_sign": {"agree": 2, "disagree": 0}, "on_each_pair's_order": {"agree": 1, "disagree": 0}, "mean_difference": 0.185, "mean_absolute_difference_as_percent_of_the_mean_size": 17.2, "mean_absolute_difference_in_changes_between_members_as_percent_of_their_mean_size": 2.1}, "rev-vdW-DF2 against r²SCAN+rVV10": {"on_each_member's_sign": {"agree": 2, "disagree": 0}, "on_each_pair's_order": {"agree": 1, "disagree": 0}, "mean_difference": 0.045, "mean_absolute_difference_as_percent_of_the_mean_size": 4.2, "mean_absolute_difference_in_changes_between_members_as_percent_of_their_mean_size": 6.4}, "RPBE against r²SCAN+rVV10": {"on_each_member's_sign": {"agree": 2, "disagree": 0}, "on_each_pair's_order": {"agree": 1, "disagree": 0}, "mean_difference": 0.605, "mean_absolute_difference_as_percent_of_the_mean_size": 56.3, "mean_absolute_difference_in_changes_between_members_as_percent_of_their_mean_size": 31.9}}}]}